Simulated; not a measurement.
{"property": "migration barrier of a dopant or an impurity", "host": "Ge", "host_structure": "diamond-cubic", "guest": "W", "defect": "interstitial W", "charge": 0, "unpaired_electrons": 0, "choice_of_charge": "A rough first look in r²SCAN tried the charges +2, +1 and 0. This one was taken as the lowest of those over part of the gap. It needn't be the stable one at a given Fermi level.", "definition": "The highest point of the lowest path that was found on which the guest can travel without end in at least one direction, counted from the defect's lowest form (a form is a relaxed local minimum), at a fixed charge and spin. As for diffusion in equilibrium, the path needn't pass through that form, though a guest that starts there has to get out of it first. The guest may take a host atom's site while that atom stays beside it (within 3.3 Å for the lowest form, unless the path has a lower one, and about 4.7 Å on the way, or 0.3 Å more in the larger cell). It leaves out the energy to form the defect, and any trapping at others.", "method": "Plane-wave PAW DFT in our DFT code, on the host's r²SCAN lattice, with the supercell fixed and all atoms free. Forms were relaxed from many starts and joined by climbing-image elastic bands, in r²SCAN at 420 eV, in 64 sites with 2×2×2 k-points. The search then went on from its low forms and hops in 216 sites with one mean-value k-point. In all it took 174 relaxations and 104 bands in r²SCAN. r²SCAN's barrier is from single points on the deciding structures, at 520 eV with 2×2×2 k-points. HSE06's adds to each of those the change from r²SCAN to HSE06 in the 64-site cell, where both relaxed the forms and the bands. HSE06 had no search of its own. The barrier has no spin polarisation. Single points at 420 eV, with the searches' k-points, then tested the lowest form and the highest saddle against r²SCAN's triplet and, if that lay under 2.5 eV above, against a start with opposite spins. Warnings about magnetism can come from those. There is no zero-point, thermal, spin–orbit or added dispersion term.", "known_errors": "Against measured barriers of interstitials, r²SCAN missed 13 in covalent semiconductors, mostly silicon, by 0.11 eV on average (at worst 0.75 too low); 5 of H, Li and He in TiO₂, SnO₂ and In₂O₃ by 0.42 eV on average (at worst 1.15 too low); and 10 loosely measured ones, most in nitrides, by 0.43 eV on average (at worst 1.15 too low). HSE06 did about as well. None was of a halogen or in HfO₂, ZrO₂ or Al₂O₃, and a measured barrier can include trapping or be along a harder direction. The search can miss a lower form or path. A second one, with other random starts and twice the effort, moved 3 of 97 barriers by over 0.1 eV. VASP, on the same structures, came within 0.02 eV of 18 r²SCAN barriers of closed-shell defects in hosts with a gap, on average, and 0.11 at worst.", "doubts": ["Some of these results are doubtful; see the notes after them."], "migration_barrier_eV": {"r2SCAN": 1.14, "HSE06": 1.38}, "r2SCAN_barrier_is_for_travel": "in all three dimensions", "directions": {"about": "These are r²SCAN's as relaxed, and those by extent count from form A. Directions and planes are in the conventional cell, and stand for their equivalents, which together may span more dimensions than one path does. All but the lowest had a lighter search, and so are upper bounds.", "r2SCAN_barriers_by_extent_of_travel_eV": {"in all three dimensions": 1.09}}, "path": {"about": "Structures and energies here are r²SCAN's as relaxed, before the final single points, and energies count from form A. A letter stands for all of a form's copies by symmetry, and a hop may be taken either way. Up to five of the lowest forms are listed, with those on the path. Other atoms than those named may lie well off their sites.", "forms": {"A": {"r2SCAN_energy_eV": 0.0, "is": "W between the sites. Nearest to the guest are 4 Ge at 2.52 to 2.54 Å and 6 Ge at 2.87 to 2.90 Å."}, "B": {"r2SCAN_energy_eV": 0.27, "is": "W on a site of Ge, with a displaced Ge atom 2.3 Å from it. Nearest to the guest are 5 Ge at 2.32 to 2.50 Å."}, "C": {"r2SCAN_energy_eV": 0.42, "is": "W on a site of Ge, with a displaced Ge atom 2.4 Å from it. Nearest to the guest are 5 Ge at 2.36 to 2.50 Å."}, "D": {"r2SCAN_energy_eV": 0.63, "is": "W on a site of Ge, with a displaced Ge atom 2.5 Å from it. Nearest to the guest are 5 Ge at 2.45 to 2.55 Å."}, "E": {"r2SCAN_energy_eV": 0.91, "is": "W between the sites. Nearest to the guest are 6 Ge at 2.49 to 2.55 Å and 1 Ge at 3.04 Å."}}, "hops": [{"hop": 1, "between": ["A", "E"], "largest_moves": "W by 0.7 Å", "r2SCAN_energies_along_it_eV": [0.0, 0.14, 0.54, 0.92, 0.95]}, {"hop": 2, "between": ["E", "E"], "largest_moves": "W by 1.0 Å", "r2SCAN_energies_along_it_eV": [0.91, 0.99, 1.09, 0.97, 0.95], "is_the_highest": true}], "a_sequence_of_hops_that_repeats": [1, 2, 1], "at_the_highest_saddle": "Nearest to the guest are 6 Ge at 2.50 Å."}, "other_spins_with_energies_over_this_lowest_form": [{"unpaired_electrons": 2, "lowest_form_eV": {"r2SCAN_in_the_smaller_cell": 0.19}, "top_of_its_path_eV": {"r2SCAN_in_the_smaller_cell": 0.76}}, {"unpaired_electrons": 4, "lowest_form_eV": {"r2SCAN_in_the_smaller_cell": 0.61}, "top_of_its_path_eV": {"r2SCAN_in_the_smaller_cell": 0.84}}], "r2SCAN_as_relaxed_by_sites_in_the_supercell_eV": {"64": 1.12, "216": 1.09, "64, for the larger cell's form and saddle": 1.12}, "structures": {"about": "The cells are the host's r²SCAN ones. The atoms are those within 4.5 Å of the guest, in Å from it, as r²SCAN relaxed them. The saddle needn't lie beside the lowest form.", "space_group": "Fd-3m (227)", "conventional_cell_ang": [[5.675, 0.0, 0.0], [0.0, 5.675, 0.0], [0.0, 0.0, 5.675]], "supercell_ang": [[0.0, -17.025, 0.0], [-17.025, 0.0, 0.0], [0.0, 0.0, -17.025]], "lowest_form": ["W 0.00 0.00 0.00", "Ge -1.45 1.45 -1.45", "Ge 1.47 1.45 1.47", "Ge 1.47 -1.47 -1.45", "Ge -1.45 -1.48 1.48", "Ge 0.00 2.87 0.00", "Ge 0.00 0.00 -2.87", "Ge -2.87 -0.01 0.01", "Ge 2.89 0.00 0.00", "Ge 0.00 -0.01 2.90", "Ge 0.00 -2.90 0.01"], "highest_saddle": ["W 0.00 0.00 0.00", "Ge -0.64 -0.65 2.33", "Ge -2.33 0.65 0.64", "Ge 2.33 -0.65 -0.64", "Ge 0.65 0.66 -2.33", "Ge 0.68 -2.31 0.68", "Ge -0.68 2.31 -0.68", "Ge 2.12 2.10 2.12", "Ge -2.12 -2.10 -2.12", "Ge -0.77 -3.63 -0.77", "Ge 0.77 3.63 0.77", "Ge -0.77 -0.76 -3.67", "Ge -3.67 -0.76 -0.77", "Ge 3.68 0.76 0.77", "Ge 0.78 0.76 3.68"]}, "notes_on_the_results": {"doubts": ["At the highest saddle the closed shell isn't the lowest electronic state. With opposite spins free to part, and no net moment, a single point is lower in r²SCAN by 0.19 eV; in HSE06, on r²SCAN's structure in the smaller cell, by 0.15 eV; in HSE06, at its own highest saddle in the smaller cell, by 0.13 eV. In r²SCAN a state with two unpaired electrons is 0.30 eV lower than the closed shell. The barrier as calculated is the closed shell's, and so may be too high, though another hop, which wasn't tested, could limit its fall.", "If the spin changes on the way, to 2 unpaired electrons, the barrier in r²SCAN in the smaller cell could be as low as 0.76 eV. The crossing between the spins wasn't calculated.", "If the spin changes on the way, to 4 unpaired electrons, the barrier in r²SCAN in the smaller cell could be as low as 0.84 eV. The crossing between the spins wasn't calculated."]}, "warnings_in_any_run_including_those_set_aside": {"cutoff_below_recommended": "The cutoff of 420 eV is below the recommended 500 eV.", "changed_orbitals": "An atom's p, d or f electrons moved to other orbitals or atoms between two SCF runs.", "neb_electronic_states": "The barrier may be based on energies from two different electronic states.", "neb_end_point": "The last end point has a residual force of 0.0819 eV/Å, so the barrier from this end point is underestimated.", "lost_moment": "An atom or the cell lost its initial magnetic moment.", "changed_spin": "The magnetic moment of an atom or the cell changed by 0.3 Bohr magnetons between two SCF runs.", "barrier_in_doubt": "The path is highest at an end point, so it has no barrier, to the accuracy of force_tolerance.", "gap_may_close": "At the first end point and image 1: The band gap may be spurious or overestimated because this calculation uses exact exchange with too few k-points.", "excitonic_instability": "This calculation may have missed a lower-energy state that has a band gap or unpaired electrons."}, "run_times": ["a first look at one charge, with several r²SCAN relaxations side by side, in our DFT code (65 atoms): 1,725 s on 16 vCPUs (AMD EPYC).", "a stretch of the search, which is many r²SCAN relaxations and elastic bands, in our DFT code, 7 runs (65 atoms): 3,659 to 7,086 s each on 16 vCPUs (AMD EPYC).", "r²SCAN single point, in our DFT code, 12 runs (65 atoms): 40 to 156 s each on 16 vCPUs (AMD EPYC).", "a stretch of the search, which is many r²SCAN relaxations and elastic bands, in our DFT code, 11 runs (65 to 217 atoms): 2,215 to 7,385 s each on 32 vCPUs (AMD EPYC, Intel Xeon).", "r²SCAN single point, at the higher cutoff and on the finer mesh, in our DFT code, 3 runs (217 atoms): 583 to 684 s each on 16 vCPUs (AMD EPYC).", "relaxations in r²SCAN and then in HSE06, in our DFT code, 2 runs (65 atoms): 368 to 1,333 s each on 16 vCPUs (AMD EPYC).", "elastic bands in r²SCAN and then in HSE06, with their ends' relaxations, in our DFT code, 2 runs (65 atoms): 3,339 to 3,368 s each on 16 vCPUs (AMD EPYC).", "HSE06 single point, in our DFT code, 2 runs (65 atoms): 342 to 798 s each on 16 vCPUs (AMD EPYC).", "r²SCAN single points that test a closed shell against spin-polarised states, in our DFT code (217 atoms): 918 s on 32 vCPUs (AMD EPYC).", "r²SCAN and HSE06 single points that test a closed shell against spin-polarised states, in our DFT code, 2 runs (65 atoms): 1,456 to 1,922 s each on 16 vCPUs (AMD EPYC).", "r²SCAN and HSE06 single points that test a closed shell against spin-polarised states, in our DFT code, 2 runs (65 atoms): 1,201 to 1,469 s each on 32 vCPUs (AMD EPYC).", "r²SCAN single point, at the higher cutoff and on the finer mesh, in our DFT code, 2 runs (217 atoms): 558 to 656 s each on 32 vCPUs (AMD EPYC).", "elastic bands in r²SCAN and then in HSE06, with their ends' relaxations, in our DFT code, 2 runs (65 atoms): 1,939 to 7,303 s each on 32 vCPUs (AMD EPYC, Intel Xeon)."]}